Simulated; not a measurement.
{"subject": "Si with Bi on 0.463% of the Si sites (2.3×10²⁰ cm⁻³)", "series": ["Dopants on 0.463% of the Si sites of Si (2.3×10²⁰ cm⁻³)", "Bi in Si"], "host": {"name": "Si", "space_group": "Fd-3m", "conventional_vectors_ang": {"a": [5.444, 0.0, 0.0], "b": [0.0, 5.444, 0.0], "c": [0.0, 0.0, 5.444]}, "about": "Its lattice was relaxed beforehand in our DFT code, with r²SCAN.", "conduction_edge_at": "0.83 of the way from Γ to X", "valence_edge_at": "Γ"}, "cell": {"about": "One neutral dopant in a periodic cell with the undoped lattice, so the dopants form an ordered array, all of them substitutional, with no pairs, clusters or compensating defects. It doesn't show whether so much can be dissolved, or how much of it would be active in a real sample. In particular, one neutral dopant can't form a negative DX centre by taking another's electron.", "formula": "Si215Bi", "nearest_dopants_apart_ang": 16.3, "vectors_ang": [[16.333, 0.0, 0.0], [0.0, 16.333, 0.0], [0.0, 0.0, 16.333]]}, "structure": {"method": "r²SCAN in VASP 6.6.1 (our patched build), on a k-mesh of 3×3×3, through Γ, with our own optimiser. PBEsol first relaxed 6 starts with no symmetry in a cell of 64 atoms: the dopant on its site, with its neighbours moved out or in, with a bond broken in either of two ways, and shaken. r²SCAN then relaxed the lowest few there, each with the symmetry that it nearly had, and the best once more with no symmetry and a bond stretched. The lowest, and up to three others that might be lower at this concentration, were then relaxed in this cell. A form with less symmetry is taken only if it's lower by about 0.03 eV. In r²SCAN, a dopant whose valence differs from the replaced atom's began with a moment, and unless one is given lost it, or was lower without it. A hybrid's own relaxation, which wasn't run, might trap a carrier that this leaves free.", "site": "Si site, beside 4 Si", "point_group": "-43m", "keeps_the_site's_symmetry": true, "dopant's_move_ang": 0.0, "bonds_ang": ["Si 2.627", "Si 2.627", "Si 2.627", "Si 2.627"], "the_replaced_atom's_bonds_ang": ["Si 2.357", "Si 2.357", "Si 2.357", "Si 2.357"], "atoms_near_the_dopant_ang": ["Bi 0.000 0.000 0.000", "Si -1.517 -1.517 -1.517", "Si -1.517 1.517 1.517", "Si 1.517 -1.517 1.517", "Si 1.517 1.517 -1.517", "Si 0.011 2.768 2.768", "Si -0.011 2.768 -2.768", "Si -0.011 -2.768 2.768", "Si 0.011 -2.768 -2.768", "Si 2.768 0.011 2.768", "Si 2.768 -0.011 -2.768", "Si 2.768 2.768 0.011", "Si 2.768 -2.768 -0.011", "Si -2.768 -0.011 2.768", "Si -2.768 0.011 -2.768", "Si -2.768 2.768 -0.011", "Si -2.768 -2.768 0.011"]}, "lattice_strain": {"method": "r²SCAN in VASP 6.6.1 (our patched build): the doped cell's stress, less the undoped cell's and corrected for the plane waves' cutoff and the forces left on its atoms, over the host's stiffness. This is the strain that would free the cell, to first order, averaged over the dopant's orientations. It includes the free carriers' own effect. The bands below are at the undoped lattice, and the gap's further change is the undoped host's under this strain, in r²SCAN.", "known_error": "Against measured lattices, for 17 dopants in Si, Ge, diamond, GaAs, GaSb and two oxides, the median error in the strain over the dopants' density was 0.25 Å³, or 9%, with every sign right, which passed our check. In those oxides, Nb's in SrTiO₃ was 1% too large, and Sn's in In₂O₃ 37% too small. It has no layered host.", "mean_linear_strain_percent": 0.102, "linear_strain_over_the_dopants'_density_ang3": 4.43, "gap's_further_change_eV": 0.005}, "bands": {"method": "Each method is a self-consistent run in VASP 6.6.1 (our patched build) on the structure above, with a Gaussian smearing of 0.08 eV and no spin–orbit coupling. Our own script unfolds its orbitals by projecting them on the host's Bloch states. A doped cell's band edge is where most of the weight of the host's edge state has gone, so the dopant's own states may lie in the gap beyond it. Where the dopant splits degenerate states, an edge or valley is the mean of those that fold onto one k-point of the cell. Changes are from the same cell with no dopant, and an edge's own shift is against the mean potential at the cores of the host's atoms beyond the dopant's neighbours. A share on an atom is that of the weight within all the atoms' spheres. Carriers count as free where over half of their orbital (or 35%, if that gives a whole number of them) lies on the host's few states nearest the edge, or nearly all on its nearest dozen, and the edge itself holds some. Two filled orbitals that share one such state evenly count as one. The plane waves reach 330 eV, with the PAW files Bi_d_GW and Si_GW. The undoped host's Fermi surface for that many carriers comes from fine k-meshes of its primitive cell, in the same method, at 0 K, and gives the rigid bands' values. The unfolded band's shift and slope at 2 pairs of k-points then give the values with the dopant, and those with the same carriers in a uniform background in its place. Those points lie away from the array's Bragg planes, on HSE06's surface for the nearest of 0.5, 1, 2 or 3 carriers in the cell. An ordered array also slows an orbital just by mixing in the host's states that it folds nearby, as a random alloy wouldn't. So the slope is divided by that which the same mixture of up to 14 of the nearest would have in the rigid bands. The Fermi level and the edges keep the array's repulsion between those states, except among nearly level ones, whose mean is taken. The optical mass is ne²/ε₀ωp², with ωp unscreened, so a measured plasma edge lies lower by about √ε∞. It has no enhancement by phonons. None of these functionals has the carriers' dynamical screening, which narrows a real doped crystal's gap, and only the hybrid has part of their exchange. The array folds host states near the conduction edge onto each other, and the dopant's self-consistent potential mixes them. The scattering potential is the root-mean-square matrix element between those that first become nearly level, about 0.00 eV from the edge and 0.39 Å⁻¹ apart, times the cell's volume. Where a second band is nearly level at the same wavevector, the mean includes the element with it too, which may be zero by symmetry. In the Born approximation the rate of scattering between them goes as its square. It isn't a mobility, and says nothing of scattering between other states. It's left out where the dopant mixes them strongly with further levels.", "known_error": "The masses missed our check against measured plasma energies: for 10 pairs of host and dopant, HSE06's median error was 32%, and the meta-GGAs' 19 to 34%. In HSE06, Mo in In₂O₃ got no mass, and counts as a miss. P in Ge was within 1%, Sn in In₂O₃ about 10% too light, C in GaAs 45% too heavy, and Nb in SrTiO₃ 65% too light. Two labs' masses for Al in ZnO themselves differ by a factor of 1.8. The rise of the absorption edge, or of the Fermi level over the valence edge, missed our check: for 10 donors in oxides and GaN, HSE06's was always above the measured one, by a median of 0.24 eV, or 82%, and the meta-GGAs' by 0.23 to 0.29 eV. It had the right order in 39 of the 41 pairs of one lab's samples that differ by over 0.05 eV. The gap's narrowing by carriers missed our check: for Si in β-Ga₂O₃ and Zn in GaAs, HSE06 gave only about 12% of that inferred from measurements, and the meta-GGAs about 5%. In our tests on F in ZnO and Al in Si, a cutoff of 620 eV with finer grids moved the meta-GGAs' change of gap, Fermi level and mass by at most 1%. For Al in 54 atoms of Si, a finer k-mesh moved HSE06's by 3%, 1% and under 1%. The array's shape matters. For 147 dopants in two shapes of cell, scaled to one concentration, r²SCAN's change of gap differed by a median of 0.012 eV (28% of it), and for one in ten by over 0.04 eV, or more than its own size. Between two shapes of cell, for 120 donors and acceptors in r²SCAN, the dopant's effect on the Fermi level differed by a median of 0.006 eV (2% of its depth), and for one in ten by over 0.04 eV (9%). Its effect on the mass differed by under 4% of the mass for nine in ten.", "r²SCAN, a meta-GGA": {"k_mesh": "3×3×3, through Γ", "spin": "It was started with a moment, and lost it.", "outcome": "Each dopant gives 1 free electron to the host's conduction band, or 2.3×10²⁰ cm⁻³.", "undoped_gap_eV": 0.779, "gap_change_eV": -0.02, "conduction_edge": {"shift_eV": -0.03, "weight_kept_percent": 97, "on_the_dopant_percent": 2.1}, "valence_edge": {"shift_eV": -0.01, "weight_kept_percent": 100, "on_the_dopant_percent": 0.8}, "free_electrons": {"with_the_dopant": {"fermi_level_above_the_conduction_edge_eV": 0.121, "fermi_level_above_the_valence_edge_eV": 0.88, "optical_mass_in_electron_masses": 0.321, "unscreened_plasma_energy_eV": 0.993}, "undoped_in_a_uniform_background": {"gap_change_eV": -0.002, "fermi_level_above_the_conduction_edge_eV": 0.12, "optical_mass_in_electron_masses": 0.304, "unscreened_plasma_energy_eV": 1.02}, "undoped_with_rigid_bands": {"fermi_level_above_the_conduction_edge_eV": 0.12, "optical_mass_in_electron_masses": 0.304, "unscreened_plasma_energy_eV": 1.02, "states_at_the_fermi_level_per_eV_cm3": 3.1e+21}, "rigid_bands'_change_with_spin_orbit_coupling": {"fermi_level's_depth_eV": 0.0, "optical_mass_percent": 0}}, "band_at_the_fermi_surface": {"slope_over_the_undoped_band's": 0.95, "at_each_pair_of_k_points": [0.94, 0.95], "with_only_the_seven_nearest_put_down_to_the_array": 0.95, "with_the_array's_own_slowing": 0.95, "weight_kept_percent": 95, "on_the_dopant_percent": 3.6, "mostly_in_its_shell": "s", "on_the_replaced_atom_when_undoped_percent": 0.5}, "scattering_potential_for_electrons_eV_ang3": 74.0}, "TASK, a meta-GGA made for band gaps": {"k_mesh": "3×3×3, through Γ", "spin": "It was started with a moment, and lost it.", "outcome": "Each dopant gives 1 free electron to the host's conduction band, or 2.3×10²⁰ cm⁻³.", "undoped_gap_eV": 1.024, "gap_change_eV": -0.029, "conduction_edge": {"shift_eV": -0.039, "weight_kept_percent": 96, "on_the_dopant_percent": 2.6, "split_between": [{"shift_eV": -0.066, "weight_percent": 46}, {"shift_eV": -0.014, "weight_percent": 50}]}, "valence_edge": {"shift_eV": -0.01, "weight_kept_percent": 100, "on_the_dopant_percent": 0.8}, "free_electrons": {"with_the_dopant": {"fermi_level_above_the_conduction_edge_eV": 0.127, "fermi_level_above_the_valence_edge_eV": 1.123, "optical_mass_in_electron_masses": 0.315, "unscreened_plasma_energy_eV": 1.0}, "undoped_in_a_uniform_background": {"gap_change_eV": -0.005, "fermi_level_above_the_conduction_edge_eV": 0.123, "optical_mass_in_electron_masses": 0.291, "unscreened_plasma_energy_eV": 1.04}, "undoped_with_rigid_bands": {"fermi_level_above_the_conduction_edge_eV": 0.123, "optical_mass_in_electron_masses": 0.291, "unscreened_plasma_energy_eV": 1.04, "states_at_the_fermi_level_per_eV_cm3": 3e+21}}, "band_at_the_fermi_surface": {"slope_over_the_undoped_band's": 0.92, "at_each_pair_of_k_points": [0.91, 0.93], "with_only_the_seven_nearest_put_down_to_the_array": 0.92, "with_the_array's_own_slowing": 0.92, "weight_kept_percent": 95, "on_the_dopant_percent": 3.3, "mostly_in_its_shell": "s", "on_the_replaced_atom_when_undoped_percent": 0.5}, "scattering_potential_for_electrons_eV_ang3": 110.0}, "LAK, a meta-GGA made for gaps and bonding": {"k_mesh": "3×3×3, through Γ", "spin": "It was started with a moment, and lost it.", "outcome": "Each dopant gives 1 free electron to the host's conduction band, or 2.3×10²⁰ cm⁻³.", "undoped_gap_eV": 1.137, "gap_change_eV": -0.026, "conduction_edge": {"shift_eV": -0.034, "weight_kept_percent": 96, "on_the_dopant_percent": 2.7, "split_between": [{"shift_eV": -0.057, "weight_percent": 46}, {"shift_eV": -0.013, "weight_percent": 50}]}, "valence_edge": {"shift_eV": -0.008, "weight_kept_percent": 100, "on_the_dopant_percent": 0.8}, "free_electrons": {"with_the_dopant": {"fermi_level_above_the_conduction_edge_eV": 0.119, "fermi_level_above_the_valence_edge_eV": 1.23, "optical_mass_in_electron_masses": 0.338, "unscreened_plasma_energy_eV": 0.968}, "undoped_in_a_uniform_background": {"gap_change_eV": -0.001, "fermi_level_above_the_conduction_edge_eV": 0.115, "optical_mass_in_electron_masses": 0.314, "unscreened_plasma_energy_eV": 1.0}, "undoped_with_rigid_bands": {"fermi_level_above_the_conduction_edge_eV": 0.115, "optical_mass_in_electron_masses": 0.314, "unscreened_plasma_energy_eV": 1.0, "states_at_the_fermi_level_per_eV_cm3": 3.2e+21}}, "band_at_the_fermi_surface": {"slope_over_the_undoped_band's": 0.93, "at_each_pair_of_k_points": [0.92, 0.93], "with_only_the_seven_nearest_put_down_to_the_array": 0.93, "with_the_array's_own_slowing": 0.93, "weight_kept_percent": 95, "on_the_dopant_percent": 3.5, "mostly_in_its_shell": "s", "on_the_replaced_atom_when_undoped_percent": 0.5}, "scattering_potential_for_electrons_eV_ang3": 95.0}, "no_result": {"HSE06": "It wasn't run in this cell."}, "agreement": "The methods agree on the number of free carriers. At the undoped lattice the gap narrows in r²SCAN, TASK and LAK. Against the rigid bands', the optical mass changes by no more than 8% in r²SCAN and LAK, and rises in TASK. That difference may be due to the correction for the array, rather than to the functionals."}, "run_times": ["PBEsol relaxation of a doped cell in VASP, 6 runs (64 atoms): 122 to 412 s each on 8 vCPUs (AMD EPYC, Intel Xeon).", "r²SCAN relaxation of a doped cell in VASP (64 atoms): 635 s on 16 vCPUs (AMD EPYC).", "r²SCAN relaxation of a doped cell in VASP, 4 runs (64 to 216 atoms): 1,091 to 2,335 s each on 32 vCPUs (AMD EPYC, Intel Xeon).", "r²SCAN bands of the doped cell in VASP, 2 runs (216 atoms): 1,955 to 4,066 s each on 32 vCPUs (AMD EPYC).", "r²SCAN bands of the undoped cell in VASP (216 atoms): 1,286 s on 32 vCPUs (Intel Xeon).", "r²SCAN bands of the undoped cell with carriers in a uniform background in VASP (216 atoms): 1,597 s on 32 vCPUs (AMD EPYC).", "TASK bands of the doped cell in VASP (216 atoms): 3,380 s on 32 vCPUs (AMD EPYC).", "TASK bands of the undoped cell in VASP (216 atoms): 2,883 s on 32 vCPUs (AMD EPYC).", "TASK bands of the undoped cell with carriers in a uniform background in VASP (216 atoms): 5,217 s on 32 vCPUs (AMD EPYC).", "LAK bands of the doped cell in VASP (216 atoms): 3,126 s on 32 vCPUs (Intel Xeon).", "LAK bands of the undoped cell in VASP (216 atoms): 2,364 s on 32 vCPUs (AMD EPYC).", "LAK bands of the undoped cell with carriers in a uniform background in VASP (216 atoms): 1,607 s on 32 vCPUs (Intel Xeon).", "r²SCAN stress of the doped cell in VASP (216 atoms): 5,720 s on 32 vCPUs (AMD EPYC).", "r²SCAN stress of the undoped cell in VASP (216 atoms): 1,795 s on 32 vCPUs (AMD EPYC)."]}